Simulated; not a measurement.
{"formula": "BiSnSbO6", "space_group": "P-31c", "property": "point defect", "of": {"defect": "F on O's site"}, "method": {"name": "r²SCAN supercell at one k-point, searched from several starting structures in PBEsol, corrected for its size, and set against HSE06's band edges", "program": "VASP 6.6.1, with our DFT code for the band edges and the permittivity, and pydefect 0.10.1 for the correction"}, "notes": ["Charges from +1 to −1 were calculated, in a supercell of 72 atoms whose images lie 9.9 Å apart. There, at one mean-value k-point, away from Γ, VASP relaxed eleven defect structures with PBEsol, and then, with r²SCAN, the best at each charge that the defect held. A relaxation stops, often at its first step in the second functional, once it is predicted to gain under 4 meV more in the first or 8 meV in the second, and that gain is counted. One that runs out of steps may have up to 50 meV left. The size correction (after Kumagai and Oba) uses a static permittivity of 23 to 24 by axis.", "Only the nearest neighbours are listed, so longer bonds may be left out. In such a compound of Bi, HSE06's gap may be too wide as well as too narrow, and the levels' depths err with it. The edges' error also passes into the formation energies of charged states, and of those with a shallow or localised carrier.", "The remaining notes are on the crystal's structure and ground state.", "With spin–orbit coupling a gap in r²SCAN is usually too narrow, so it needn't be nearer the real one than the gap without."], "caution": "Some of these results are doubtful; see the notes after them.", "structure": {"cell": {"a": 5.359, "c": 9.925}, "sites": [["Bi", "2b", 0, 0, 0], ["Sn", "2c", "1/3", "2/3", 0.25], ["Sb", "2d", "2/3", "1/3", 0.25], ["O", "12i", 0.0104, 0.3699, 0.6395]], "relaxed_in": "r²SCAN", "starting_structure": "a calculated one from the Alexandria database"}, "values": {"host_band_gap_eV": 3.44, "stable_charges": null, "transition_levels": [{"charges": "+1/0", "above_valence_band_eV": null, "below_conduction_band_eV": null}, {"charges": "0/-1", "above_valence_band_eV": null, "below_conduction_band_eV": null}], "formation_energy_with_fermi_level_at_valence_band_top_eV": {"+1": -1.29, "0": null, "-1": 4.23}, "formation_energy_with_fermi_level_in_mid_gap_eV": null, "growth_for_these_energies": {"favours_the_defect": "most", "chemical_potentials_from_elements_at_0_K_eV": {"F": -3.37, "O": -2.04}, "in_equilibrium_with": ["the phases into which the crystal would decompose, in its place", "solid BiSbO₄ from the Materials Project", "solid Sb₂O₃ from the Materials Project", "solid Bi₇O₅F₁₁ from the Materials Project", "solid BiSb₃O₈ from our own calculations"]}, "unpaired_electrons": {"+1": 0, "0": 1, "-1": 0}}, "ground_state": {"method": "r²SCAN", "program": "our DFT code", "energy_above_hull_meV_per_atom": 29, "magnetic_order": "none"}, "notes_on_the_results": {"notes": ["Aligned by the mean electrostatic potential, HSE06's valence-band top lies 0.48 eV below r²SCAN's, and its conduction-band bottom 0.21 eV above r²SCAN's, whose gap is 2.75 eV with the supercell's settings. These values leave out spin–orbit coupling, which narrows the ground state's gap by 0.38 eV. Unless it is said below, a deep level stays put while those edges move, so its depth changes by that edge's shift.", "At a charge of +1, it has 1 Sb at 2.12 Å, 1 Sn at 2.19 Å and 1 Bi at 2.59 Å, where O had 1 Sb at 1.99 Å, 1 Sn at 2.07 Å and 1 Bi at 2.40 Å. At a charge of −1, it has 1 Sn at 2.07 Å and 1 Bi at 2.33 Å, where O had 1 Sb at 1.99 Å, 1 Sn at 2.07 Å and 1 Bi at 2.40 Å (of which 1 Sb is now 2.69 Å away), and lies 0.8 Å off the site. At a charge of 0 the defect has the localised electron. 31% of its orbital is on one Sb, with 44% in all on four O and 6% on one F nearby. The Sb's 5 bonds to O, of 1.95 to 1.98 Å, lengthen by between 0.02 and 0.12 Å, and its bond to F, of 2.12 Å, lengthens by 0.33 Å.", "These energies put the crystal 29 meV per atom above its competing phases of other formulas, which is within the functional's error, so it is taken as level with them, which narrows the chemical potentials' range or fixes them.", "The following capture's numbers are only for information, and aren't settled, since the energy of one of its two charges isn't. At a charge of 0 the defect can capture a hole from the valence-band top, which frees 2.69 eV. The atoms then move, by 2.9 amu^½ Å in mass-weighted distance, and give 1.52 eV to phonons, so the emission peaks at 1.17 eV. Of that relaxation, 0.32 eV is the correction for the cell's size, mostly for the ions' polarisation beyond it. The motion and its forces are only those within the cell. By the forces that set off that motion, the phonons' mean energy is 56 meV, and so the Huang–Rhys factor is 27. That makes the band 0.69 eV wide at half its height in the cold, and 0.77 eV at 300 K. The two states' parabolas cross 0.22 eV up, which is the classical barrier to capture without light. Any error in HSE06's gap passes into these energies.", "At a charge of 0 the electron is loosely trapped. In our tests such ones came out up to 1.1 eV deeper than in HSE06, so that charge's energy and levels aren't settled. That charge may be the lowest in mid-gap, so the energy there isn't settled.", "These numbers aren't settled, and are only for information. The charges that came out stable are +1, 0 and −1. With the Fermi level at the valence-band top, the formation energy came out at 1.40 eV at a charge of 0. A localised carrier's energy is from an orbital of the distorted cell without it, and moves with its band edge from r²SCAN to HSE06. Counted from the valence-band top, the runs put the level (+1/0) at 2.69 eV and the level (0/−1) at 2.83 eV. In mid-gap the formation energy came out at 0.43 eV.", "F₂ and O₂ are taken as no richer than at 1000 K and 1 bar, and all else is at 0 K. With the Fermi level less than 1.29 eV above the valence-band top its energy is below zero, so it would form until it had pushed the Fermi level back.", "The remaining notes are on the crystal's structure and ground state.", "Without spin–orbit coupling, a wide gap in r²SCAN of an oxide of Bi is typically within about 10% of the measured edge of absorption."], "on_the_method": {"known_error": "Twenty donors' levels were 0.15 eV from measured ones on average, but the seven deeper than 0.1 eV were 0.4 off and the worst 1.4; formation energies were 0.5 eV off for Schottky and Frenkel pairs, nearly all in halides, and a like calculation of neutral oxygen vacancies was 0.8 eV off."}}, "run_times": {"this_property": ["Our DFT code, r²SCAN single point (18 atoms, 48 k-points): 13 s on 4 vCPUs (AMD EPYC).", "Our DFT code, HSE06 single point (18 atoms, 48 k-points): 42 s on 16 vCPUs (AMD EPYC).", "Our DFT code, r²SCAN single point with band energies (18 atoms, 75 k-points, bands at 4 k-points): 10 s on 4 vCPUs (AMD EPYC).", "Our DFT code, r²SCAN DFPT Γ-point phonons, permittivity and Born charges with their ground state (18 atoms, 48 k-points, further k-points of its own for the field's response): 47 s on 16 vCPUs (AMD EPYC).", "pydefect, finite-size charge corrections, 14 runs: 2 to 3 s each on 4 vCPUs, summing to 39 s.", "Its runs, timed or not, include those on the perfect crystal, and any on an element, but not those behind its hull of competing phases."]}}